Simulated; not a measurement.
{"formula": "ZnTe", "space_group": "Cmcm", "property": "optical response and colour of a metal", "method": {"name": "r²SCAN+rVV10", "program": "dft", "known_error": "In our tests on 21 metals, its reflectance near 633 nm missed the measured one by 4 percentage points in the median, but by 19 to 28 in copper, TiN and AuAl₂, and in an earlier test by 38 in VN."}, "notes": ["The spectrum is that of independent particles, without local fields or spin–orbit coupling. The free electrons' damping isn't calculated, but taken as 0.1 eV. The transitions between bands are smeared by 0.1 eV, and their lifetimes, which would smooth peaks and dips, are left out.", "A reflectance is a flat surface's at normal incidence, and the colour is that of its mirror reflection in daylight. They and ε are means over polarisations. The film is free-standing and has that mean ε, and the sunlight is AM1.5G. The sphere is far smaller than the wavelength, and a value for a range is a mean over photon energy.", "The lowest plasmon is taken as the first energy at which ε₁ rises through zero with an ε₂ under 2, or under 5 if that zero is sharp. The strongest peak of energy loss can lie far higher. Over 8 eV ε₁ often grazes zero, so the plasmon can be many eV wide, and another zero could have counted. Its energy hasn't been tested against measurement."], "caution": "The crystal's structure or ground state is in some doubt; see the notes after the results.", "structure": {"cell": {"a": 5.451, "b": 6.572, "c": 5.425}, "sites": [["Zn", "4c", 0, 0.1385, 0.25], ["Te", "4c", 0, 0.7305, 0.25]], "relaxed_in": "r²SCAN+rVV10", "starting_structure": "a calculated one from the Materials Project"}, "values": {"unscreened_plasma_energy_of_free_electrons_eV": 3.86, "least_unscreened_plasma_energy_over_polarisations_eV": 2.61, "polarisation_of_plasmon_and_onset": "along a", "lowest_plasmon_eV": 15.75, "interband_onset_eV": null, "reflectance_percent": {"450 nm": 41, "550 nm": 37, "633 nm": 34, "650 nm": 33}, "permittivity_at_633_nm": {"ε1": 14, "ε2": 3.7}, "interband_ε2": {"0.5 eV": 1.0, "0.75 eV": 1.4, "1 eV": 1.7, "1.25 eV": 1.7, "1.5 eV": 1.4, "2 eV": 4.1, "3 eV": 14, "5 eV": 10}, "colour_CIELAB": {"L*": 67, "a*": -1, "b*": -5, "C*": 5}, "sunlight_absorbed_by_an_opaque_piece_percent": 63, "daylight_through_a_10_nm_film_percent": 41, "width_of_hyperbolic_range_eV": 0.15, "absorption_of_a_small_sphere_in_water_um2_per_um3": {"400 to 700 nm": 5.4, "700 to 1350 nm": 7.4}, "mean_interband_ε2_from_800_to_2500_nm": 1.5}, "ground_state": {"method": "r²SCAN+rVV10", "program": "dft", "energy_above_hull_meV_per_atom": 271, "magnetic_order": "none"}, "notes_on_the_results": {"notes": ["The free electrons' plasma energy is 3.86 eV (4.4 along a, 2.6 along b and 4.3 along c). The plasmon is given for light polarised along a, where the crystal conducts best. That polarisation's ε₁ first rises through zero at 1.17 eV, but with an ε₂ of 3.8 that is too damped to count as a plasmon. With such a loss a zero counts only if its width is under a fifth of its energy, and this one's width is 0.30 eV. The lowest zero that is sharp, or has little loss, is the plasmon at 15.75 eV. By axis, the lowest plasmons are: none under 8 eV (a zero at 1.17 eV is too damped) along a, 0.80 eV along b and none under 8 eV (a zero at 1.15 eV is too damped) along c.", "Up to 8 eV, the mean ε₂ of the transitions between bands has local peaks of 1.8 at 1.1 eV, 20 at 3.4 eV and 17 at 4.4 eV. For light polarised along a, the ε₂ of the transitions between bands is already over 1 at 0.3 eV, the lowest energy that is looked at, so no onset is given. A clear window, in which it stays under 1 just above the plasmon, is looked for only where the plasmon lies under 5 eV.", "At 633 nm, depending on the polarisation, it reflects 34% along a, 30% along b and 37% along c, a contrast of 7 points.", "Between 0.5 and 5 eV, a small sphere of it in water absorbs with its most prominent peak at 1.05 eV, where its cross-section for each volume is 20 μm² per μm³ and ε is −2.7 + 3.4i for the polarisation that absorbs most. By 5 eV that cross-section has risen further, to 53. The sphere's plasmon needs ε₁ near −3.5 and a small ε₂.", "From 0.87 eV to 1.02 eV the crystal is hyperbolic: ε₁ is negative for one polarisation and positive for another, and in both larger in size than ε₂. The loss matters least at 0.92 eV, where ε is −8.7 + 5.3i along a, 2.8 + 1.5i along b and −7.5 + 4.0i along c. Its lower end is set by the positive ε₁, and just beyond it ε is 1.6 + 1.6i along b. Its upper end is set by the negative ε₁, and just beyond it ε is −4.3 + 4.4i along a.", "The remaining notes are on the crystal's structure and ground state.", "Started from a learned potential's guess instead, DFT relaxes the crystal into another form, with space group P6_3/mmc and 29.08 Å³ per atom, which is 43 meV per atom lower.", "The crystal lies 271 meV per atom above another structure of this formula, a measured one (COD 1540181) in space group F-43m."]}, "run_times": {"this_property": ["r²SCAN+rVV10 single point with independent-particle optics (4 atoms, 600 k-points, 28 empty bands): 9.6 min on 4 vCPUs (AMD EPYC)."]}}